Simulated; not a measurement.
{"formula": "RbOs2O6", "space_group": "Fd-3m", "property": "magnetic moments under pressure", "method": {"name": "r²SCAN, from cells of slightly less and more volume with the shape and atoms relaxed, at 0 K", "program": "dft", "known_error": "In our tests of r²SCAN on three strongly magnetic metals, the net moment's fall with pressure was within 12% of the measured one in two of them, but three times too small in YFe₂, and in 29 crystals whose d ln m/d ln V was 1 or more, another meta-GGA found no magnetic order in half, and typically differed by a factor of two in the rest."}, "notes": ["The values leave out spin–orbit coupling.", "The remaining notes are on the crystal's structure and ground state.", "Without a U, r²SCAN can turn an insulating oxide or halide with moments into a metal.", "The magnetic orders were compared without spin–orbit coupling, which is strong on Os, and can change which is lowest.", "r²SCAN can give a metal moments that are too large, or that the real one lacks, and can choose the wrong order."], "caution": "The crystal's structure or ground state is in some doubt; see the notes after the results.", "values": {"log_moment_slope_with_log_volume": 1.33, "hydrostatic_bulk_modulus_GPa": 137}, "structure": {"origin_choice": 2, "cell": {"a": 10.113}, "sites": [["Rb", "8a", 0.125, 0.125, 0.125], ["Os", "16d", 0.5, 0.5, 0.5], ["O", "48f", 0.434, 0.125, 0.125]], "relaxed_in": "r²SCAN", "starting_structure": "a measured one from the Crystallography Open Database"}, "ground_state": {"method": "r²SCAN", "program": "dft", "energy_above_hull_meV_per_atom": 0, "magnetic_order": "antiferromagnetic"}, "notes_on_the_results": {"notes": ["With 2% less and more volume (steps of 0.02 in ln V), and the shape and atoms relaxed, in the same magnetic order, the pressure changes by +2.82 and −2.65 GPa, which is a bulk modulus of 137 GPa.", "The integral of the spin density's size, which is 0.27 μB per atom, changes by −2.58% when squeezed and by +2.73% when stretched, so d ln m/d ln V is 1.33.", "The remaining notes are on the crystal's structure and ground state.", "In its magnetic order, a distortion shifts atoms by up to 0.08 Å, which is averaged out in the structure that is given.", "Spin–orbit coupling takes the ground state's density of states at the Fermi level from 0.25 to 0.33 per eV per atom."]}, "run_times": {"this_property": ["r²SCAN relaxation in a fixed cell, 5 runs (36 atoms, 245 k-points, spin-polarised): from 69 s (2 steps) to 2.4 min (6 steps) on 16 vCPUs (AMD EPYC), summing to 8.8 min."]}}